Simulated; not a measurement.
{"formula": "Sr3YIn4", "space_group": "P4/mmm", "property": "orbital make-up of the electronic states", "method": {"name": "r²SCAN, with Löwdin's projections of the states", "program": "our DFT code", "known_error": "In our tests on 61 crystals, our DFT code and VASP agreed within 0.05 eV on a centre and 1 point on a share nine times in ten, but another choice of orbitals often changes a share by 10 to 60% of itself, and typically moves a centre by 0.1 eV, or by 0.3 for an early metal's d and 0.7 for a metal's p."}, "notes": ["Our DFT code projects the states on free atoms' orbitals, made orthogonal by Löwdin's method, and our own script averages over energy, so counts and shares are approximate.", "A shell's centre is the mean energy of the middle 80% of its filled states, over all its element's atoms, and its marks are the means around their 10% and 90% points. Its count includes its share of the bonds, so a formally empty shell has one too.", "Energies are from the Fermi level, and states are counted down to −17 eV. A shell may have gaps between its marks, so its centre is a mean and needn't be a level. Weight in a distant band can pull a mark far out, and the centre too.", "Densities of states are of both spins, and are converged to about 5%, except beside narrow peaks and in dips. Those at the Fermi level are averaged over about 0.1 eV, so beside a steep edge they take in its tail.", "The rest of the states lies in shells that aren't named, such as most elements' outer s, or in no orbital, as between the atoms. Most metals' empty p shells aren't projected on, so their neighbours' counts and shares take in part of that weight.", "The empty d shell of Sr is projected on for the shares, and not for the counts.", "The d shells of Sr and Y are wide enough to take in part of the neighbours' states, so their weight in the filled states and at the Fermi level can be too high.", "These states are calculated without spin–orbit coupling, which would split In 5p."], "values": {"filled_shells": {"Y 4d": {"electrons_per_atom": 2.1, "centre_eV": -1.97, "lower_mark_eV": -5.4, "upper_mark_eV": -0.2}, "In 5s": {"electrons_per_atom": 1.5, "centre_eV": -5.31, "lower_mark_eV": -6.5, "upper_mark_eV": -2.8}, "In 5p": {"electrons_per_atom": 2.6, "centre_eV": -1.45, "lower_mark_eV": -4.0, "upper_mark_eV": -0.4}}, "states_at_the_fermi_level_per_eV_per_atom": 0.55, "mean_states_per_eV_per_atom_in_ranges_from_the_fermi_level": {"−1.5 to 0 eV": 0.66, "−0.3 to 0 eV": 0.51, "0 to 0.3 eV": 0.5, "0 to 1.5 eV": 0.66}, "shares_at_the_fermi_level_percent": {"In 5p": 45, "Sr 4d": 27, "Y 4d": 20, "In 5s": 4, "the rest": 4}, "states_at_the_fermi_level_per_eV_per_atom_of_its_element": {"Sr 4d": 0.4, "Y 4d": 0.89, "In 5s": 0.043, "In 5p": 0.5}}, "structure": {"cell": {"a": 3.959, "c": 16.062}, "sites": [["Sr", "1a", 0, 0, 0], ["Sr", "2g", 0, 0, 0.2601], ["Y", "1b", 0, 0, 0.5], ["In", "2h", 0.5, 0.5, 0.1293], ["In", "2h", 0.5, 0.5, 0.3949]], "relaxed_in": "r²SCAN", "starting_structure": "a calculated one from the Alexandria database"}, "ground_state": {"method": "r²SCAN", "program": "our DFT code", "energy_above_hull_meV_per_atom": 22, "magnetic_order": "none"}, "notes_on_the_results": {"notes": ["Within 1.5 eV of the Fermi level the density of states, per eV and atom and averaged over about 0.1 eV, is highest (1.04) at −1.45 eV. It stays above half of that from −1.98 to −0.33 eV, which reaches beyond those 1.5 eV. Within 1.5 eV of the Fermi level it is lowest (0.47) at +0.40 eV."]}, "run_times": {"this_property": ["Our DFT code, r²SCAN single point with density of states, 2 runs (8 atoms, 243 k-points, 1,156-point k-mesh for the density of states): 15 to 16 s each on 16 vCPUs (AMD EPYC).", "Of these, the runs added for the analysis of the shells (methods run: r²SCAN) used 4.3 vCPU-minutes.", "Of these, the runs added for the analysis of the Fermi level (methods run: r²SCAN) used 4.0 vCPU-minutes.", "A calculation may also rest on runs that weren't added for it."]}}